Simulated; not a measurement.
{"material": "amorphous SiO₂/largely crystalline HfO₂ with an oxide layer of 50% Ho and 50% Lu", "family": "dipole layers between amorphous silica and largely crystalline hafnia", "design": {"dopant": "Lu", "codopant": "Ho", "share": 50}, "added_cations_1e14_per_cm2": {"Ho": 3.63, "Lu": 3.63}, "method": "Learned potentials made this structure. NEP89 quenched the two films, and PET-MAD relaxed them, and then, with every mass set to 25 u, melted the middle of the stack at 5000 K, held it at 3200 K for 4.5 ps, cooled it to 1400 K in 9 ps and then to 100 K, and relaxed it. r²SCAN in our DFT code at 500 eV (PAW, Γ point, dipole correction) then relaxed it for up to 12 steps, towards 0.12 eV/Å. Atoms tagged 0 stayed where the potentials put them, and those tagged 2 moved as one body. The undoped stacks' and crystalline oxides' values were calculated beforehand in our DFT code, with the same PAW files. A threshold shift is the vacuum step of a blank, which is the same stack with a layer of HfO₂, less this stack's. The learned potential is poor for open 4f shells, so it melted Y in place of Ho, and only the DFT relaxation tells the two apart. There Ho is trivalent, with its 4f electrons held in the core, so their levels are left out of the gap.", "check_against_measurements": "This method missed its check: for six elements, differences between mean shifts were 0.32 V off, where 0.25 was allowed and predicting no change gives 0.44. That supports a large change's direction, and not its size. The other quantities are unchecked. No measured shift was compared for Ho. No measured shift was compared for Lu.", "limits": "There is no silicon channel, gate metal or fixed charge, and the layer was put at the interface by hand. The potentials have no explicit long-range electrostatics. PET-MAD's energies favour large dipoles more than r²SCAN's do, so it probably exaggerates differences between layers. The slab's free faces can set its gap. The melt's height is fixed by an assumed volume for each oxide, which the added thickness mostly repeats.", "note": "This is one small glass. Its step scatters from glass to glass by 0.6 to 1.2 V, depending on the layer, so only the mean of many is a prediction. A state's shares are as our DFT code divides it among the atoms, and another division would give other shares.", "caution": "Some of these results are doubtful; see the notes after them.", "zero_of_the_shifts": "The blank only adds HfO₂ to HfO₂, which should shift nothing, yet its vacuum step lies 0.26 ± 0.05 V from that of the stack with no layer, for an unknown cause. So the zero of these shifts is unsure by about that much, and those from the blank were mostly more negative than the measured ones. This layer's mean shift is negative from the blank and positive from the stack with no layer, so the calculation doesn't show which way it moves a threshold.", "threshold_shift_of_all_cells_V": {"mean": -0.219, "standard_error": 0.072, "cells": 128, "mean_from_the_stack_with_no_layer": 0.046}, "r2SCAN": {"vacuum_step_hafnia_less_silica_eV": -0.263, "slab_gap_eV": 3.873, "highest_filled_state_shares": {"O": 0.95, "Si": 0.0, "Hf": 0.04, "Ho": 0.0, "Lu": 0.0}, "lowest_empty_state_shares": {"O": 0.53, "Si": 0.03, "Hf": 0.2, "Ho": 0.12, "Lu": 0.11}, "threshold_shift_V": -1.076, "largest_force_left_eV_per_angstrom": 0.07, "dopants": {"Ho": {"effective_coordination_number": 4.92, "oxygen_bond_angstrom": 2.249, "share_of_its_oxygens_on_Si": 0.44, "share_of_its_oxygens_on_Hf": 0.67}, "Lu": {"effective_coordination_number": 5.87, "oxygen_bond_angstrom": 2.251, "share_of_its_oxygens_on_Si": 0.47, "share_of_its_oxygens_on_Hf": 0.63}}, "Si_O_Si_bridges": 41, "oxygens_on_one_Si": 14, "O_O_bonds": 0}, "structure_from_the_learned_potentials": {"cell_angstrom": [10.5, 10.5, 29.0], "elements": "O Si O O O O Si O O O Si O O O Si O O Si O Si O Si O O O Si O Si Si O Si Si O O O O Si O O O O O Si O O O O O Si Si Si Si O O O O O O O O Si O O Si Si Si O O Si O Si O Hf O O O Hf Hf Hf O O O Hf Hf O O O Hf Hf O O Hf O O O O Hf O O Hf Hf Hf O O O O O O Hf O Hf O O O O O Hf O Hf Hf O Hf O Hf O O O O O O Hf O Hf O O O O O Hf Hf O O O O Ho Ho O Lu O O O Lu O O Ho O Ho Lu O O Lu O O O", "tags": "10101111011001011011101010001011110111000010000100101010010000010110110022222221112212211212111112211222112221112121212121212121221122121211121111111111111111111111", "positions_angstrom": [[7.331, 4.555, 11.304], [9.276, 6.598, 8.725], [1.513, 10.204, 10.507], [2.996, 5.014, 5.008], [8.447, 2.366, 10.49], [8.828, 8.601, 11.809], [9.252, 6.52, 14.466], [9.866, 0.403, 12.022], [1.563, 6.036, 6.739], [8.934, 6.439, 10.277], [0.908, 0.673, 11.683], [9.256, 2.443, 7.293], [2.486, 1.594, 8.732], [5.025, 8.517, 14.804], [8.118, 1.306, 7.182], [7.344, 0.129, 11.138], [2.614, 5.736, 13.044], [5.619, 5.34, 8.279], [3.724, 0.813, 10.975], [2.81, 0.344, 9.74], [9.895, 5.031, 14.848], [3.418, 9.474, 7.262], [3.572, 3.125, 12.255], [8.483, 7.932, 8.207], [5.146, 5.343, 12.534], [4.455, 5.193, 5.711], [5.246, 6.572, 5.349], [1.819, 4.564, 6.075], [4.586, 1.905, 11.756], [4.248, 5.209, 7.369], [4.696, 4.111, 16.215], [0.698, 3.555, 10.248], [1.404, 3.626, 13.468], [9.957, 4.154, 11.145], [0.328, 7.123, 8.671], [5.18, 7.795, 17.693], [8.47, 10.112, 12.214], [1.926, 4.487, 10.777], [0.644, 3.569, 8.58], [4.739, 2.2, 7.425], [10.146, 8.079, 6.297], [4.772, 8.794, 6.686], [8.287, 7.113, 11.594], [6.522, 4.073, 7.76], [7.016, 1.912, 6.148], [3.622, 9.763, 8.865], [6.17, 6.789, 7.807], [5.831, 2.206, 10.755], [5.922, 2.996, 6.669], [5.887, 7.631, 6.434], [7.178, 1.445, 10.189], [8.675, 8.676, 6.781], [3.089, 0.066, 15.546], [8.685, 10.321, 6.83], [0.989, 2.119, 10.953], [0.257, 4.085, 5.972], [2.465, 3.141, 6.597], [8.653, 6.326, 12.965], [2.119, 8.528, 7.115], [7.323, 1.287, 8.596], [10.026, 3.853, 7.426], [3.101, 0.407, 6.529], [5.366, 3.873, 5.409], [6.059, 5.546, 11.282], [0.922, 7.451, 7.178], [8.518, 3.536, 11.59], [6.684, 7.069, 11.364], [9.201, 5.213, 7.826], [2.412, 4.309, 12.313], [5.322, 5.326, 9.848], [3.167, 1.871, 7.277], [7.318, 8.254, 5.943], [9.781, 2.406, 22.462], [8.426, 9.41, 23.923], [3.175, 5.906, 23.933], [8.425, 5.905, 23.924], [9.793, 5.905, 22.456], [7.124, 4.153, 23.562], [9.793, 9.407, 22.454], [9.82, 5.956, 20.336], [4.322, 9.448, 20.385], [9.906, 4.26, 18.319], [1.879, 7.655, 23.563], [7.13, 7.656, 23.554], [3.311, 9.704, 17.955], [8.367, 0.67, 21.972], [5.976, 2.408, 23.991], [1.772, 0.4, 17.185], [8.429, 7.669, 19.907], [3.117, 4.148, 21.982], [1.802, 4.429, 19.288], [1.871, 0.658, 23.57], [0.206, 7.312, 14.355], [4.256, 2.409, 20.388], [4.434, 4.236, 17.817], [7.35, 5.984, 19.503], [3.894, 7.788, 19.292], [0.723, 2.406, 23.992], [5.646, 4.154, 22.178], [6.822, 0.397, 20.047], [3.68, 4.199, 19.679], [4.541, 5.906, 22.46], [0.397, 4.153, 22.179], [5.985, 5.911, 23.982], [2.713, 2.033, 18.156], [8.274, 0.403, 18.502], [3.13, 7.658, 21.978], [5.645, 0.66, 22.178], [4.529, 2.407, 22.469], [4.373, 5.995, 20.211], [3.47, 0.658, 19.669], [5.414, 2.673, 15.859], [5.986, 9.404, 23.984], [7.42, 4.109, 17.732], [5.656, 7.658, 22.166], [6.474, 0.084, 16.177], [7.124, 0.659, 23.561], [1.246, 5.192, 16.825], [4.54, 9.408, 22.462], [4.83, 9.451, 16.454], [3.167, 2.409, 23.951], [0.456, 6.147, 18.629], [8.368, 4.147, 21.974], [1.08, 3.299, 17.72], [0.734, 5.91, 23.987], [0.059, 1.463, 17.826], [3.175, 9.409, 23.934], [6.942, 8.953, 19.838], [0.397, 0.66, 22.179], [3.116, 0.67, 21.983], [8.341, 4.132, 19.65], [9.792, 2.485, 20.375], [1.872, 4.153, 23.569], [8.418, 2.408, 23.942], [8.221, 7.105, 15.538], [0.408, 7.657, 22.169], [7.181, 2.45, 19.756], [8.381, 7.658, 21.969], [10.106, 0.691, 19.647], [1.519, 5.64, 14.881], [9.65, 9.355, 20.372], [0.733, 9.403, 23.985], [2.062, 7.277, 18.885], [1.515, 0.122, 19.411], [4.553, 6.527, 14.196], [9.961, 2.882, 14.58], [5.609, 5.386, 15.768], [6.775, 1.443, 14.381], [8.03, 10.312, 13.758], [9.412, 7.392, 18.128], [4.968, 1.394, 13.241], [1.627, 9.061, 14.528], [2.626, 7.269, 15.185], [0.427, 9.802, 16.063], [7.044, 6.186, 17.256], [3.365, 4.221, 15.254], [8.711, 10.138, 16.365], [6.832, 2.11, 17.551], [1.322, 2.27, 15.839], [8.455, 1.769, 15.798], [2.96, 2.052, 14.379], [5.415, 0.724, 18.703], [8.354, 2.887, 13.086], [1.676, 0.512, 13.133]]}, "structure_after_r2SCAN": {"cell_angstrom": [10.5, 10.5, 29.0], "elements": "O Si O O O O Si O O O Si O O O Si O O Si O Si O Si O O O Si O Si Si O Si Si O O O O Si O O O O O Si O O O O O Si Si Si Si O O O O O O O O Si O O Si Si Si O O Si O Si O Hf O O O Hf Hf Hf O O O Hf Hf O O O Hf Hf O O Hf O O O O Hf O O Hf Hf Hf O O O O O O Hf O Hf O O O O O Hf O Hf Hf O Hf O Hf O O O O O O Hf O Hf O O O O O Hf Hf O O O O Ho Ho O Lu O O O Lu O O Ho O Ho Lu O O Lu O O O", "tags": "10101111011001011011101010001011110111000010000100101010010000010110110022222221112212211212111112211222112221112121212121212121221122121211121111111111111111111111", "positions_angstrom": [[7.529, 4.644, 11.173], [9.276, 6.598, 8.725], [1.669, 10.302, 10.566], [2.996, 5.014, 5.008], [8.622, 2.514, 10.33], [8.68, 8.756, 11.59], [9.538, 6.859, 14.359], [9.975, 0.444, 11.807], [1.563, 6.036, 6.739], [8.862, 6.532, 10.256], [1.001, 0.84, 11.629], [9.256, 2.443, 7.293], [2.486, 1.594, 8.732], [5.41, 8.826, 14.434], [8.118, 1.306, 7.182], [7.386, 0.449, 11.266], [2.978, 6.037, 12.664], [5.619, 5.34, 8.279], [3.974, 0.883, 10.867], [2.932, 0.398, 9.749], [10.19, 5.381, 14.725], [3.418, 9.474, 7.262], [3.65, 3.233, 11.989], [8.483, 7.932, 8.207], [5.379, 5.065, 12.578], [4.455, 5.193, 5.711], [5.246, 6.572, 5.349], [1.819, 4.564, 6.075], [4.754, 2.077, 11.602], [4.248, 5.209, 7.369], [5.102, 4.481, 15.856], [0.846, 3.693, 10.189], [1.647, 4.043, 13.268], [10.136, 4.364, 11.046], [0.328, 7.123, 8.671], [5.569, 8.166, 17.356], [8.576, 10.244, 12.152], [2.104, 4.648, 10.542], [0.644, 3.569, 8.58], [4.739, 2.2, 7.425], [10.146, 8.079, 6.297], [4.772, 8.794, 6.686], [8.249, 7.226, 11.574], [6.522, 4.073, 7.76], [7.016, 1.912, 6.148], [3.622, 9.763, 8.865], [6.17, 6.789, 7.807], [5.957, 2.469, 10.59], [5.922, 2.996, 6.669], [5.887, 7.631, 6.434], [7.293, 1.635, 10.155], [8.675, 8.676, 6.781], [3.401, 0.363, 15.257], [8.685, 10.321, 6.83], [1.094, 2.281, 10.927], [0.257, 4.085, 5.972], [2.465, 3.141, 6.597], [8.779, 6.563, 12.942], [2.119, 8.528, 7.115], [7.323, 1.287, 8.596], [10.026, 3.853, 7.426], [3.101, 0.407, 6.529], [5.366, 3.873, 5.409], [6.157, 5.455, 11.289], [0.922, 7.451, 7.178], [8.74, 3.666, 11.457], [6.619, 7.043, 11.52], [9.201, 5.213, 7.826], [2.666, 4.573, 12.065], [5.375, 5.341, 9.859], [3.167, 1.871, 7.277], [7.318, 8.254, 5.943], [10.362, 2.891, 22.079], [9.008, 9.894, 23.54], [3.757, 6.39, 23.55], [9.007, 6.39, 23.541], [10.375, 6.389, 22.072], [7.706, 4.638, 23.178], [10.375, 9.892, 22.071], [10.376, 6.42, 19.961], [4.957, 9.989, 20.016], [10.407, 4.726, 17.942], [2.46, 8.14, 23.179], [7.712, 8.141, 23.171], [3.734, 10.095, 17.687], [8.949, 1.154, 21.589], [6.558, 2.893, 23.607], [2.125, 0.762, 16.935], [8.997, 8.118, 19.517], [3.699, 4.633, 21.598], [2.329, 4.844, 18.942], [2.453, 1.142, 23.186], [0.472, 7.646, 14.1], [4.767, 2.89, 19.998], [4.947, 4.684, 17.473], [7.897, 6.413, 19.127], [4.388, 8.276, 19.018], [1.305, 2.891, 23.609], [6.228, 4.638, 21.794], [7.229, 0.753, 19.656], [4.202, 4.694, 19.354], [5.123, 6.391, 22.077], [0.979, 4.638, 21.796], [6.567, 6.396, 23.599], [3.189, 2.4, 17.726], [8.72, 0.771, 18.12], [3.711, 8.143, 21.595], [6.227, 1.145, 21.795], [5.111, 2.892, 22.086], [4.948, 6.472, 19.856], [3.938, 1.143, 19.308], [5.882, 3.069, 15.539], [6.568, 9.889, 23.601], [7.895, 4.518, 17.372], [6.238, 8.142, 21.783], [6.776, 0.386, 15.897], [7.706, 1.144, 23.178], [1.751, 5.621, 16.484], [5.122, 9.892, 22.079], [5.153, 9.764, 16.077], [3.749, 2.894, 23.567], [0.983, 6.601, 18.26], [8.95, 4.632, 21.59], [1.576, 3.722, 17.412], [1.316, 6.394, 23.603], [0.501, 1.956, 17.548], [3.756, 9.894, 23.551], [7.454, 9.323, 19.338], [0.979, 1.145, 21.796], [3.698, 1.154, 21.6], [8.867, 4.553, 19.276], [10.361, 3.006, 20.006], [2.454, 4.638, 23.186], [8.999, 2.893, 23.558], [8.576, 7.557, 15.442], [0.99, 8.141, 21.786], [7.759, 2.812, 19.401], [8.962, 8.143, 21.585], [10.498, 1.175, 19.314], [1.848, 5.972, 14.543], [10.159, 9.81, 20.01], [1.315, 9.888, 23.602], [2.604, 7.675, 18.586], [1.947, 0.608, 19.106], [4.899, 6.865, 13.782], [10.242, 3.227, 14.496], [5.937, 5.798, 15.372], [7.085, 1.722, 14.141], [8.32, 10.427, 13.722], [10.055, 7.943, 17.79], [5.193, 1.646, 13.084], [1.9, 9.399, 14.312], [2.99, 7.592, 14.739], [0.73, 10.158, 15.865], [7.259, 6.542, 16.995], [3.714, 4.479, 14.979], [8.991, 10.277, 16.067], [7.327, 2.501, 17.22], [1.636, 2.628, 15.542], [8.799, 2.012, 15.539], [3.244, 2.388, 14.169], [5.868, 1.205, 18.338], [8.661, 3.026, 12.945], [1.761, 0.811, 13.061]]}, "notes_on_the_results": {"known_limit": "Where our DFT code holds a lanthanide's 4f shell in the core, it uses pslibrary's PAW files with an added f projector. That projector was set by agreement with VASP, so a repeat in VASP isn't wholly independent. "}, "run_times": ["melt and quench of 2 cells with the learned potential PET-MAD, 64 runs (164 atoms): 3,390 to 8,119 s each on 4 vCPUs (AMD EPYC).", "r²SCAN relaxation in our DFT code, 128 runs (164 atoms): 139 to 1,400 s each on 16 vCPUs (AMD EPYC, Intel Xeon).", "HSE06 single point in our DFT code, 4 runs (164 atoms): 642 to 1,086 s each on 16 vCPUs (AMD EPYC, Intel Xeon)."]}